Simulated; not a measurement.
{"formula": "La6Ir2O", "space_group": "P2_1/c", "property": "surface energy and work function", "of": {"face": "(0 0 1)", "terminations": ["O, with 2 La at 0.66 Å beneath it as cut", "2 La, with LaIr at 1.73 Å beneath it as cut"]}, "method": {"name": "r²SCAN on a slab", "program": "dft", "known_error": "In our r²SCAN tests, work functions were 0.2 eV too low on average and up to 0.7 (37 faces of 16 crystals), and five elements' mean surface energies within 21% of measurement; compounds' are untested."}, "notes": ["The surface stress is rough: in our test on one face of a metal, it went from 0.8 to 1.9 N/m with the mesh and the thickness.", "The cut breaks 28.5 La–La (3.64 to 4.03 Å), 6.1 La–O (2.52 to 2.69 Å) and 4.1 La–Ir (3.38 Å) bonds per nm², for the two new faces together.", "The slab's two sides differ, so its energy and stress are their means, and any pair of numbers is in the order of the terminations.", "The slab is bare and stoichiometric. A learned potential (PET-OMat) chose its cut and starting positions, from which r²SCAN relaxed it, with its middle held. A reconstruction may have been missed, and no other thickness was tried.", "The values leave out spin–orbit coupling."], "caution": "The crystal's structure or ground state is in some doubt; see the notes after the results.", "structure": {"cell": {"a": 6.713, "b": 7.318, "c": 11.991, "beta": 122.04}, "sites": [["La", "4e", 0.1133, 0.179, 0.438], ["La", "4e", 0.2525, 0.6581, 0.4313], ["La", "4e", 0.3652, 0.0481, 0.2366], ["Ir", "4e", 0.1817, 0.1083, 0.7352], ["O", "2a", 0, 0, 0]], "relaxed_in": "r²SCAN", "starting_structure": "a calculated one from the Alexandria database", "slab": {"atoms": 36, "thickness_A": 20.3, "surface_cell": {"a": 6.71, "b": 7.32, "gamma": 90.0}}}, "values": {"mean_surface_energy_J_per_m2": 0.75, "work_function_eV": [2.51, 2.51], "mean_tensile_surface_stress_averaged_over_directions_N_per_m": 0.2, "outer_atoms_move_out_from_slab_middle_A": [{"O": -0.42}, {"La": -0.12}]}, "ground_state": {"method": "r²SCAN", "program": "dft", "energy_above_hull_meV_per_atom": 30, "magnetic_order": "none"}, "notes_on_the_results": {"notes": ["Another cut of this face gives 0.75 J/m².", "The remaining notes are on the crystal's structure and ground state.", "Started from a learned potential's guess instead, DFT relaxes the crystal into another form, with space group P2_1/c and 27.93 Å³ per atom, which is 4 meV per atom lower."]}, "run_times": {"this_property": ["The learned potential PET-OMat, first guess at the structure, which DFT may not use (18 atoms): 10 s on 4 vCPUs (AMD EPYC).", "The learned potential PET-OMat, screening and relaxations of candidate slabs, 3 runs (at most 112 atoms): from 62 s (1 face) to 4.2 min (14 faces) on 16 vCPUs, summing to 7.4 min.", "r²SCAN relaxation in a fixed cell, 5 runs (cell with vacuum): from 2.6 min (36 atoms, 24 k-points, 8 steps) to 6.7 min (72 atoms, 12 k-points, 10 steps) on 16 vCPUs (AMD EPYC), summing to 23 min.", "r²SCAN single point, 8 runs: from 65 s (18 atoms, 486 k-points) to 4.7 min (72 atoms, 24 k-points, cell with vacuum) on 16 vCPUs (AMD EPYC), summing to 20 min.", "r²SCAN single point (18 atoms, 504 k-points): 2.8 min on 4 vCPUs (Intel Xeon 6975P-C).", "r²SCAN single point (36 atoms, 280 k-points): 7 s on one H100 GPU.", "Together these used 14 vCPU-hours and 7 s of an H100.", "These runs were for 5 cuts of its faces together."]}}